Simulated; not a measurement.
{"formula": "Nb3RhIr2", "space_group": "P4/mmm", "property": "plasma frequency and Fermi velocity", "method": {"name": "r²SCAN", "program": "The DFT code and BoltzTraP2 26.3.1", "known_error": "In our tests on 28 metals, its plasma frequencies missed the measured ones by 13% in the median and were mostly too high, most of all in the magnets Fe and FeSn, at 1.7 and 2.6 times the measured."}, "notes": ["BoltzTraP2 interpolated the bands from 525 irreducible k-points. The sums over the Fermi surface are at 300 K, without spin–orbit coupling. The plasma frequency is Drude's, unscreened. All electrons are taken to have one mean free path λ, which isn't calculated. Correlations that make electrons heavier are left out."], "structure": {"cell": {"a": 2.857, "c": 11.59}, "sites": [["Nb", "1a", 0, 0, 0], ["Nb", "2g", 0, 0, 0.3337], ["Rh", "1d", 0.5, 0.5, 0.5], ["Ir", "2h", 0.5, 0.5, 0.1682]], "relaxed_in": "r²SCAN", "starting_structure": "a calculated one from the Alexandria database"}, "values": {"plasma_frequency_eV": 7.28, "rms_fermi_velocity_1e5_m_per_s": 6.43, "resistivity_times_mean_free_path_1e-16_ohm_m2": 6.32, "lowest_plasma_frequency_eV": 6.76, "highest_plasma_frequency_eV": 7.52, "resistivity_times_mean_free_path_along_best_axis_1e-16_ohm_m2": 5.79, "resistivity_times_mean_free_path_along_worst_axis_1e-16_ohm_m2": 7.77}, "ground_state": {"method": "r²SCAN", "program": "dft", "energy_above_hull_meV_per_atom": 21, "magnetic_order": "none"}, "notes_on_the_results": {"notes": ["The plasma frequency is 7.52 eV in the ab plane and 6.76 along c, with a root mean square of 7.28. On their own k-mesh, these sums have 0.77 states per eV and atom at the Fermi level.", "The resistivity times λ is 5.79 × 10⁻¹⁶ Ω m² in the ab plane and 7.77 along c, with a harmonic mean of 6.32."]}, "run_times": {"this_property": ["r²SCAN single point with band energies, 4 runs (6 atoms, 484 k-points): from 11 s (bands at 90 k-points) to 24 s (bands at 320 k-points) on 4 vCPUs (AMD EPYC), summing to 70 s.", "r²SCAN single point with band energies (6 atoms, 484 k-points, bands at 525 k-points): 7 s on 16 vCPUs (AMD EPYC).", "BoltzTraP2, band interpolation and Boltzmann transport, 3 runs (6 atoms, 9 bands): from 11 s (525 irreducible k-points) to 20 s (207 irreducible k-points) on 4 vCPUs (AMD EPYC), summing to 48 s.", "Together these used 9.7 vCPU-minutes."]}}